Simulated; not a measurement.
{"formula": "Zr5AgPb3", "space_group": "P6_3/mcm", "property": "electric field gradients and quadrupole couplings", "method": {"name": "r²SCAN", "program": "dft", "known_error": "In our tests on 74 crystals, 83 quadrupole couplings of various elements lay typically 10% from the measured ones, and within 25% four times in five, though small ones can be far off."}, "notes": ["The gradients are for atoms at rest. Vzz is the tensor's principal value of largest size. A coupling is the size of eQVzz/h, for the isotope's tabulated quadrupole moment Q (Stone, IAEA, INDC(NDS)-0833, 2021). A site's number counts its element's sites in the structure's order.", "Spin–orbit coupling is left out, which can move the gradients at and beside Pb. In our tests it moved some heavy elements' by next to nothing, and Bi's in Bi₂Se₃ by over half.", "We haven't compared a gradient at Pb with measurement, so the known error doesn't cover it."], "caution": "Some of these results are doubtful; see the notes after them.", "values": {"sites": {"Zr1": {"Vzz_1e21_V_per_m2": 0.16, "asymmetry": 0.0, "Vzz_axis": "along c (towards a neighbouring Zr)", "isotope": "91Zr", "quadrupole_coupling_size_MHz": 0.673, "highest_NQR_line_MHz": 0.202}, "Zr2": {"Vzz_1e21_V_per_m2": -2.23, "asymmetry": 0.14, "Vzz_axis": "at right angles to c", "isotope": "91Zr", "quadrupole_coupling_size_MHz": 9.48, "highest_NQR_line_MHz": 2.83}, "Ag": {"Vzz_1e21_V_per_m2": -1.0, "asymmetry": 0.0}, "Pb": {"Vzz_1e21_V_per_m2": 10.8, "asymmetry": 0.87}}}, "structure": {"cell": {"a": 8.839, "c": 5.971}, "sites": [["Zr", "4d", "1/3", "2/3", 0], ["Zr", "6g", 0.2796, 0, 0.25], ["Ag", "2b", 0, 0, 0], ["Pb", "6g", 0.622, 0, 0.25]], "relaxed_in": "r²SCAN", "starting_structure": "a calculated one from the Materials Project"}, "ground_state": {"method": "r²SCAN", "program": "dft", "energy_above_hull_meV_per_atom": 0, "magnetic_order": "none"}, "notes_on_the_results": {"notes": ["At Zr1, a coarser mesh of k-points changes the gradient by 25%.", "At Ag and Pb, a coarser mesh of k-points may change the gradient by up to a quarter, or by 0.04 × 10²¹ V/m² where it is small.", "Where the asymmetry is near 1, Vzz's sign and axis say little."]}, "run_times": {"this_property": ["r²SCAN single point with electric field gradients, 2 runs (18 atoms): 12 s (324 k-points) and 20 s (704 k-points) on 16 vCPUs (AMD EPYC)."]}}